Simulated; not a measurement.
{"formula": "MgPdSi", "space_group": "P2_1/c", "property": "relaxed structure and formation energy", "method": {"name": "r²SCAN", "program": "dft", "known_error": "On alloys and other crystals with few anions or none in our tests, it missed measured formation enthalpies by 0.05 eV per atom and volumes by 1.5% on average. Its competing phases and elements may have used one too. Put on one zero, their energies agreed within 0.13 meV per atom in nine of ten, but about one magnetic run in fifty ended in another state."}, "notes": ["A learned potential took the relaxation's first steps, and DFT finished it. No distortion of lower symmetry was looked for, except any that an order of spins or orbitals brings, so the crystal may be unstable against one.", "The hull is built from a list of measured and predicted phases of these elements, in the same method. Most of those were relaxed by a learned potential and then loosely by DFT, which in a few left the potential's cell as it was.", "In our tests the cohesive energies of 22 transition metals missed by 0.4 eV per atom on average, and a compound carries its elements' errors in proportion.", "The states at the Fermi level are averaged over about 0.1 eV.", "The formation energy is relative to hcp Mg, fcc Pd (ferromagnetic in r²SCAN, unlike the real metal; the moments lower that metal by about 10 meV per Pd atom) and diamond Si."], "structure": {"cell": {"a": 5.57, "b": 5.237, "c": 7.414, "beta": 114.52}, "sites": [["Mg", "4e", 0.2052, 0.1156, 0.3838], ["Pd", "4e", 0.3882, 0.6055, 0.299], ["Si", "4e", 0.1926, 0.6135, 0.5294]], "relaxed_in": "r²SCAN", "before_relaxation": {"source": "a guess, made by putting other elements into another crystal's structure, and relaxing or resizing it with learned potentials", "space_group": "P2_1/c", "cell": {"a": 5.552, "b": 5.215, "c": 7.475, "beta": 114.87}, "sites": [["Mg", "4e", 0.2045, 0.1162, 0.3787], ["Pd", "4e", 0.3872, 0.6054, 0.3014], ["Si", "4e", 0.1929, 0.6181, 0.5297]]}}, "values": {"formation_energy_eV_per_atom": -0.549, "energy_above_hull_meV_per_atom": 17, "cohesive_energy_eV_per_atom": 4.04, "band_gap_eV": 0.0, "states_at_fermi_level_per_eV_per_atom": 0.27, "unenhanced_sommerfeld_coefficient_mJ_per_K2_per_mol_of_atoms": 0.64, "density_g_per_cm3": 5.36, "volume_Å3_per_atom": 16.4, "magnetic_order": "none", "dimensions_of_bonding": 3, "is_polar": false, "nearest_neighbours_Å": {"Si–Si": 2.33, "Pd–Si": 2.35, "Mg–Si": 2.83}, "neighbours": {"Mg": "5 Si at 2.83 to 2.94 Å, 6 Pd at 2.89 to 3.09 Å and 1 Mg at 3.24 Å [1 more Si at 3.45 Å]", "Pd": "3 Si (1 at 2.35, 1 at 2.38 and 1 at 2.43 Å), 6 Mg at 2.89 to 3.09 Å and 1 Pd at 2.93 Å", "Si": "1 Si at 2.33 Å, 3 Pd (1 at 2.35, 1 at 2.38 and 1 at 2.43 Å) and 5 Mg at 2.83 to 2.94 Å [1 more Mg at 3.45 Å]"}, "lowest_mixture_of_other_formulas": [{"formula": "Mg4Pd4Si3", "space_group": "C2/c", "share_of_atoms": 0.917, "formation_energy_eV_per_atom": -0.617, "structure_is_by_analogy": true}, {"formula": "Si", "share_of_atoms": 0.083}], "energy_above_that_mixture_meV_per_atom": 17}, "notes_on_the_results": {"notes": ["Learned potentials relaxed some other structures of this formula and put them higher, and DFT didn't calculate them. The nearest is in space group F-43m, and is estimated to lie about 145 meV per atom higher.", "The relaxed crystal is itself among the listed phases, one built by analogy with a form of CaPdSi.", "No lower state came from starting with parallel spins.", "Its electrons could fill whole bands, but these overlap the next by at least 0.84 eV."]}, "run_times": {"relaxation_and_ground_state": ["The learned potential PET-MAD, first guess at the structure, which DFT may not use (12 atoms): 13 s on 4 vCPUs (AMD EPYC).", "r²SCAN single point, 2 runs (12 atoms): 14 s (48 k-points, spin-polarised) and 14 s (160 k-points, light settings) on 4 vCPUs (AMD EPYC).", "r²SCAN single point, 3 runs (12 atoms): from 9 s (160 k-points, spin-polarised, light settings) to 12 s (480 k-points) on 16 vCPUs (AMD EPYC), summing to 30 s.", "r²SCAN relaxation, 2 runs (12 atoms): 13 s (180 k-points, 6 steps) and 21 s (480 k-points, 4 steps) on 16 vCPUs (AMD EPYC).", "r²SCAN single point with band energies (12 atoms, 252 k-points, bands at 340 k-points): 15 s on 16 vCPUs (AMD EPYC).", "Together these used 24 vCPU-minutes."]}}